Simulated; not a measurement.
{"formula": "CaSc2O4", "space_group": "Pnma", "property": "barrier to an ion's migration", "of": {"ion": "Ca", "charge": 2, "mechanism": "vacancy", "path": "the easiest"}, "method": {"name": "HSE06 in a supercell, on paths from nudged elastic bands in the learned potential PET-OMat", "program": "The DFT code, with UPET 0.3.1 and ASE 3.30 for the paths", "known_error": "In our tests on 21 barriers of charged defects in insulators, nearly all of them vacancies, HSE06 missed the measured one by 0.16 eV on average and was too low in 17, where r²SCAN missed by 0.13 eV."}, "notes": ["The barrier is the least energy, above the lowest form of one isolated vacancy, at which the hops that were found join into an endless path. The energy to make the vacancy, its binding to other defects, and zero-point motion are left out.", "The potential's own values and the size corrections come from structures that the learned potential PET-OMat relaxed and DFT didn't. The potential was trained on PBE, and has no notion of charge.", "Each energy has its own size correction, for the strain between the defect and its periodic copies, which the potential finds in a cell of 168 atoms. By a sum over point charges, the charge's interaction with its copies makes the barrier too high by about 0.9 eV divided by the static permittivity, which wasn't calculated.", "HSE06 samples the supercell's whole zone with one special k-point.", "Within one search, any second potential only recalculates the energies, with no atom moved, and its figures aren't given here.", "The search follows a limited number of forms and hops, and can miss a lower path.", "Fixed settings of the search for hops, unless a run says otherwise: BFGS relaxes the defect's forms to 0.015 eV/Å or for 150 steps, whichever comes first. A band starts with 5 to 9 images between its ends, and has springs of 1 eV/Å² and the improved tangent. FIRE moves it to 0.3 eV/Å or for 25 steps, and then, with its top image climbing and looser limits for the others, to 0.04 eV/Å or for 80 steps. A band that passes a resting place is split there. A top image that hasn't settled is then moved on its own, by BFGS. A hop is given up if its ends relax to other places, if over 0.12 eV/Å is left on its top image, or if an atom jumps over 2.2 Å between images. In a larger cell BFGS relaxes each form and saddle to 0.01 eV/Å or for 110 steps, with a saddle kept from moving along its band. Any band still running 120 minutes into the search is stopped, and so is any relaxation at 180 minutes.", "Fixed settings of DFT's correction of a hop: it takes up to 10 quasi-Newton steps, which start from the potential's force constants and move no atom over 0.2 Å. They end once the next is predicted to change the energy by under 0.02 eV, or 0.06 after the last that is allowed, and that change is added. A saddle whose first forces reach 0.15 eV/Å (rms) is also tested by a step off it, if any step is left. HSE06 takes its own such steps after the semilocal functional's, from that one's geometry and force constants wherever it has settled the cell.", "The remaining notes are on the crystal's structure and ground state.", "The gap in r²SCAN is typically 20 to 30% too narrow, by our tests."], "structure": {"cell": {"a": 9.44, "b": 3.138, "c": 11.095}, "sites": [["Ca", "4c", 0.2443, 0.25, 0.1527], ["Sc", "4c", 0.0701, 0.25, 0.3876], ["Sc", "4c", 0.0802, 0.25, 0.893], ["O", "4c", 0.08, 0.25, 0.5756], ["O", "4c", 0.2923, 0.25, 0.8281], ["O", "4c", 0.3765, 0.25, 0.524], ["O", "4c", 0.4781, 0.25, 0.284]], "relaxed_in": "r²SCAN", "starting_structure": "a measured one from the Crystallography Open Database"}, "values": {"barrier_eV": 0.75, "path_crosses_the_crystal": "along b", "hops_calculated_in_DFT": [{"between": "two Ca sites", "length_Å": 3.14, "direction": "along b", "saddle_above_the_lowest_form_eV": 0.75}], "neighbours_of_the_moving_ion": {"at_the_limiting_saddle": "3 O at 2.11 to 2.20 Å", "nearest_other_atom_there": "O at 2.90 Å", "nearest_O_there_had_they_not_moved": "1.83 to 1.98 Å", "nearest_O_when_it_is_on_its_lattice_site": "8 at 2.41 to 2.64 Å"}, "size_correction_in_the_barrier_eV": -0.14, "by_the_learned_potential_alone": {"barrier_eV": 0.86, "energies_along_the_limiting_hop_without_size_correction_eV": [0.0, 0.31, 0.79, 1.0, 0.78, 0.3, 0.0], "limiting_hop_bows_by_Å": 0.2}}, "ground_state": {"method": "r²SCAN", "program": "dft", "energy_above_hull_meV_per_atom": 0, "magnetic_order": "none"}, "notes_on_the_results": {"notes": ["The supercell has 84 atoms and repeats every 9.4 Å, with the crystal's lattice held. The vacancy is made by removing Ca²⁺, against a uniform background charge, so no polaron goes with it. The lattice is r²SCAN's, and HSE06's own could give another barrier. PET-MAD was tried first, but didn't reach the saddle of a hop that might decide the barrier. The potential has no notion of charge, so its own energies may be those of another charge.", "For comparison, r²SCAN by the DFT code puts the limiting saddle 0.82 eV above the same form of the vacancy, with the same correction for the cell's size, where HSE06 has 0.75.", "On the vacancy as r²SCAN had relaxed it, HSE06 found forces of 0.09 eV/Å (rms), and took 1 step, which moved atoms by up to 0.03 Å. On the saddle as r²SCAN had relaxed it, HSE06 found forces of 0.08 eV/Å (rms), and took 4 steps, which moved atoms by up to 0.04 Å."]}, "run_times": {"this_property": ["HSE06 single point, 8 runs: from 12 s (28 atoms, 12 k-points) to 47 s (83 atoms, 1 k-point, charged cell) on 16 vCPUs (AMD EPYC), summing to 5.1 min.", "r²SCAN single point, 7 runs: from 7 s (28 atoms, 12 k-points) to 37 s (83 atoms, 1 k-point, charged cell) on 4 vCPUs, summing to 3.2 min.", "The learned potential PET-MAD, relaxations and nudged elastic bands for a vacancy's hops (83 atoms, at least 1 path, minima and saddles relaxed again with 167 atoms): 15 min on 16 vCPUs (AMD EPYC).", "The learned potential PET-OMat, relaxations and nudged elastic bands for a vacancy's hops (83 atoms, at least 1 path, minima and saddles relaxed again with 167 atoms): 82 s on 16 vCPUs (Intel Xeon).", "The learned potential PET-OMat, finite-difference Hessian to precondition DFT's steps, 2 runs (83 atoms): 41 to 42 s each on 4 vCPUs (Intel Xeon).", "Together these used 5.9 vCPU-hours."]}}